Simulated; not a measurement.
{"formula": "Sr2Au3Al4Si", "space_group": "P-4m2", "property": "orbital make-up of the electronic states", "method": {"name": "r²SCAN, with Löwdin's projections of the states", "program": "our DFT code", "known_error": "In our tests on 61 crystals, our DFT code and VASP agreed within 0.05 eV on a centre and 1 point on a share nine times in ten, but another choice of orbitals often changes a share by 10 to 60% of itself, and typically moves a centre by 0.1 eV, or by 0.3 for an early metal's d and 0.7 for a metal's p."}, "notes": ["Our DFT code projects the states on free atoms' orbitals, made orthogonal by Löwdin's method, and our own script averages over energy, so counts and shares are approximate.", "A shell's centre is the mean energy of the middle 80% of its filled states, over all its element's atoms, and its marks are the means around their 10% and 90% points. Its count includes its share of the bonds, so a formally empty shell has one too.", "Energies are from the Fermi level, and states are counted down to −12 eV, or −17 for Al 3p and Si 3p. A shell may have gaps between its marks, so its centre is a mean and needn't be a level. Weight in a distant band can pull a mark far out, and the centre too.", "Densities of states are of both spins, and are converged to about 5%, except beside narrow peaks and in dips. Those at the Fermi level are averaged over about 0.1 eV, so beside a steep edge they take in its tail.", "The rest of the states lies in shells that aren't named, such as most elements' outer s, or in no orbital, as between the atoms. Most metals' empty p shells aren't projected on, so their neighbours' counts and shares take in part of that weight.", "The empty d shell of Sr is projected on for the shares, and not for the counts.", "The d shell of Sr is wide enough to take in part of the neighbours' states, so its weight at the Fermi level can be too high.", "These states are calculated without spin–orbit coupling, which would split Au 5d."], "structure": {"cell": {"a": 4.43, "c": 10.662}, "sites": [["Sr", "2g", 0, 0.5, 0.2466], ["Au", "1a", 0, 0, 0], ["Au", "2g", 0, 0.5, 0.6293], ["Al", "1c", 0.5, 0.5, 0.5], ["Al", "1d", 0, 0, 0.5], ["Al", "2g", 0, 0.5, 0.8695], ["Si", "1b", 0.5, 0.5, 0]], "relaxed_in": "r²SCAN", "starting_structure": "a calculated one from the Alexandria database"}, "values": {"filled_shells": {"Au 5d": {"electrons_per_atom": 9.6, "centre_eV": -5.45, "lower_mark_eV": -6.3, "upper_mark_eV": -4.3}, "Al 3p": {"electrons_per_atom": 2.5, "centre_eV": -3.12, "lower_mark_eV": -7.3, "upper_mark_eV": -0.4}, "Si 3p": {"electrons_per_atom": 3.1, "centre_eV": -3.4, "lower_mark_eV": -7.0, "upper_mark_eV": -0.9}}, "states_at_the_fermi_level_per_eV_per_atom": 0.42, "mean_states_per_eV_per_atom_in_ranges_from_the_fermi_level": {"−1.5 to 0 eV": 0.4, "−0.3 to 0 eV": 0.41, "0 to 0.3 eV": 0.42, "0 to 1.5 eV": 0.3}, "shares_at_the_fermi_level_percent": {"Al 3p": 42, "Sr 4d": 24, "Si 3p": 7, "Au 5d": 6, "the rest": 20}, "states_at_the_fermi_level_per_eV_per_atom_of_its_element": {"Sr 4d": 0.52, "Au 5d": 0.089, "Al 3p": 0.45, "Si 3p": 0.3}}, "ground_state": {"method": "r²SCAN", "program": "our DFT code", "energy_above_hull_meV_per_atom": 48, "magnetic_order": "none"}, "notes_on_the_results": {"notes": ["Within 1.5 eV of the Fermi level the density of states, per eV and atom and averaged over about 0.1 eV, is highest (0.48) at −0.60 eV. Within 1.5 eV of the Fermi level it is lowest (0.20) at +1.35 eV."]}, "run_times": {"this_property": ["Our DFT code, r²SCAN single point with density of states, 2 runs (10 atoms, 256 k-points, 1,575-point k-mesh for the density of states): 18 to 24 s each on 16 vCPUs (AMD EPYC).", "Of these, the runs added for the analysis of the shells (methods run: r²SCAN) used 4.8 vCPU-minutes.", "Of these, the runs added for the analysis of the Fermi level (methods run: r²SCAN) used 6.4 vCPU-minutes.", "A calculation may also rest on runs that weren't added for it."]}}